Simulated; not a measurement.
{"subject": "InSb with Te on 1.56% of the Sb sites (2.3×10²⁰ cm⁻³)", "series": ["Dopants on 1.56% of the Sb sites of InSb (2.3×10²⁰ cm⁻³)", "Te on Sb in InSb"], "host": {"name": "InSb", "space_group": "F-43m", "conventional_vectors_ang": {"a": [6.521, 0.0, 0.0], "b": [0.0, 6.521, 0.0], "c": [0.0, 0.0, 6.521]}, "about": "Its lattice was relaxed beforehand in our DFT code, with r²SCAN+rVV10.", "conduction_edge_at": "Γ", "valence_edge_at": "Γ"}, "cell": {"about": "One neutral dopant in a periodic cell with the undoped lattice, so the dopants form an ordered array, all of them substitutional, with no pairs, clusters or compensating defects. It doesn't show whether so much can be dissolved, or how much of it would be active in a real sample. In particular, one neutral dopant can't form a negative DX centre by taking another's electron.", "formula": "In64Sb63Te", "nearest_dopants_apart_ang": 18.4, "vectors_ang": [[0.0, 13.041, 13.041], [13.041, 0.0, 13.041], [13.041, 13.041, 0.0]]}, "structure": {"method": "r²SCAN in VASP 6.6.1 (our patched build), on a k-mesh of 3×3×3, through Γ, with our own optimiser. PBEsol first relaxed 6 starts with no symmetry in a cell of 64 atoms: the dopant on its site, with its neighbours moved out or in, with a bond broken in either of two ways, and shaken. r²SCAN then relaxed the lowest few there, each with the symmetry that it nearly had, and the best once more with no symmetry and a bond stretched. The lowest, and up to three others that might be lower at this concentration, were then relaxed in this cell. A form with less symmetry is taken only if it's lower by about 0.03 eV. In r²SCAN, a dopant whose valence differs from the replaced atom's began with a moment, and unless one is given lost it, or was lower without it. A hybrid's own relaxation, which wasn't run, might trap a carrier that this leaves free.", "site": "Sb site, beside 4 In", "point_group": "-43m", "keeps_the_site's_symmetry": true, "dopant's_move_ang": 0.0, "bonds_ang": ["In 2.936", "In 2.936", "In 2.936", "In 2.936"], "the_replaced_atom's_bonds_ang": ["In 2.824", "In 2.824", "In 2.824", "In 2.824"], "atoms_near_the_dopant_ang": ["Te 0.000 0.000 0.000", "In 1.695 1.695 -1.695", "In -1.695 -1.695 -1.695", "In 1.695 -1.695 1.695", "In -1.695 1.695 1.695"]}, "lattice_strain": {"no_result": "It's left out, as this cell's k-mesh is too coarse. "}, "bands": {"method": "Each method is a self-consistent run in VASP 6.6.1 (our patched build) on the structure above, with a Gaussian smearing of 0.08 eV and no spin–orbit coupling. Our own script unfolds its orbitals by projecting them on the host's Bloch states. A doped cell's band edge is where most of the weight of the host's edge state has gone, so the dopant's own states may lie in the gap beyond it. Where the dopant splits degenerate states, an edge or valley is the mean of those that fold onto one k-point of the cell. Changes are from the same cell with no dopant, and an edge's own shift is against the mean potential at the cores of the host's atoms beyond the dopant's neighbours. A share on an atom is that of the weight within all the atoms' spheres. Carriers count as free where over half of their orbital (or 35%, if that gives a whole number of them) lies on the host's few states nearest the edge, or nearly all on its nearest dozen, and the edge itself holds some. Two filled orbitals that share one such state evenly count as one. The plane waves reach 330 eV, with the PAW files In_d_GW, Sb_GW and Te_GW. The undoped host's Fermi surface for that many carriers comes from fine k-meshes of its primitive cell, in the same method, at 0 K, and gives the rigid bands' values. The unfolded band's shift and slope at 4 pairs of k-points then give the values with the dopant, and those with the same carriers in a uniform background in its place. Those points lie away from the array's Bragg planes, on HSE06's surface for the nearest of 0.5, 1, 2 or 3 carriers in the cell. An ordered array also slows an orbital just by mixing in the host's states that it folds nearby, as a random alloy wouldn't. So the slope is divided by that which the same mixture of up to 14 of the nearest would have in the rigid bands. The Fermi level and the edges keep the array's repulsion between those states, except among nearly level ones, whose mean is taken. The optical mass is ne²/ε₀ωp², with ωp unscreened, so a measured plasma edge lies lower by about √ε∞. It has no enhancement by phonons. None of these functionals has the carriers' dynamical screening, which narrows a real doped crystal's gap, and only the hybrid has part of their exchange. The absorption edge is the lowest vertical transition that the carriers don't block, whether or not it's allowed, with no excitons or band tails. The band that holds no carriers is taken to shift as its edge does. The array folds host states near the conduction edge onto each other, and the dopant's self-consistent potential mixes them. The scattering potential is the root-mean-square matrix element between those that first become nearly level, about 0.75 eV from the edge and 0.83 Å⁻¹ apart, times the cell's volume. Where a second band is nearly level at the same wavevector, the mean includes the element with it too, which may be zero by symmetry. In the Born approximation the rate of scattering between them goes as its square. It isn't a mobility, and says nothing of scattering between other states. It's left out where the dopant mixes them strongly with further levels.", "known_error": "The masses missed our check against measured plasma energies: for 10 pairs of host and dopant, HSE06's median error was 32%, and the meta-GGAs' 19 to 34%. In HSE06, Mo in In₂O₃ got no mass, and counts as a miss. P in Ge was within 1%, Sn in In₂O₃ about 10% too light, C in GaAs 45% too heavy, and Nb in SrTiO₃ 65% too light. Two labs' masses for Al in ZnO themselves differ by a factor of 1.8. The rise of the absorption edge, or of the Fermi level over the valence edge, missed our check: for 10 donors in oxides and GaN, HSE06's was always above the measured one, by a median of 0.24 eV, or 82%, and the meta-GGAs' by 0.23 to 0.29 eV. It had the right order in 39 of the 41 pairs of one lab's samples that differ by over 0.05 eV. The gap's narrowing by carriers missed our check: for Si in β-Ga₂O₃ and Zn in GaAs, HSE06 gave only about 12% of that inferred from measurements, and the meta-GGAs about 5%. In our tests on F in ZnO and Al in Si, a cutoff of 620 eV with finer grids moved the meta-GGAs' change of gap, Fermi level and mass by at most 1%. For Al in 54 atoms of Si, a finer k-mesh moved HSE06's by 3%, 1% and under 1%. The array's shape matters. For 147 dopants in two shapes of cell, scaled to one concentration, r²SCAN's change of gap differed by a median of 0.012 eV (28% of it), and for one in ten by over 0.04 eV, or more than its own size. Between two shapes of cell, for 120 donors and acceptors in r²SCAN, the dopant's effect on the Fermi level differed by a median of 0.006 eV (2% of its depth), and for one in ten by over 0.04 eV (9%). Its effect on the mass differed by under 4% of the mass for nine in ten. ", "r²SCAN, a meta-GGA": {"k_mesh": "3×3×3, through Γ", "spin": "It was run without spin.", "outcome": "Each dopant gives 1 free electron to the host's conduction band, or 2.3×10²⁰ cm⁻³.", "gap_change_eV": -0.007, "conduction_edge": {"shift_eV": -0.036, "weight_kept_percent": 99, "on_the_dopant_percent": 0.7}, "valence_edge": {"shift_eV": -0.028, "weight_kept_percent": 99, "on_the_dopant_percent": 0.6}, "free_electrons": {"with_the_dopant": {"fermi_level_above_the_conduction_edge_eV": 0.845, "fermi_level_above_the_valence_edge_eV": 0.943, "absorption_edge's_rise_eV": 0.872, "optical_mass_in_electron_masses": 0.162, "unscreened_plasma_energy_eV": 1.38}, "undoped_in_a_uniform_background": {"gap_change_eV": -0.001, "fermi_level_above_the_conduction_edge_eV": 0.841, "absorption_edge's_rise_eV": 0.875, "optical_mass_in_electron_masses": 0.159, "unscreened_plasma_energy_eV": 1.4}, "undoped_with_rigid_bands": {"fermi_level_above_the_conduction_edge_eV": 0.842, "absorption_edge's_rise_eV": 0.877, "optical_mass_in_electron_masses": 0.159, "unscreened_plasma_energy_eV": 1.4, "states_at_the_fermi_level_per_eV_cm3": 1.9e+21}, "rigid_bands'_change_with_spin_orbit_coupling": {"fermi_level's_depth_eV": -0.123, "optical_mass_percent": 0}}, "band_at_the_fermi_surface": {"slope_over_the_undoped_band's": 0.98, "at_each_pair_of_k_points": [0.99, 0.99, 0.99, 0.97], "with_only_the_seven_nearest_put_down_to_the_array": 0.98, "with_the_array's_own_slowing": 1.0, "weight_kept_percent": 98, "on_the_dopant_percent": 1.2, "mostly_in_its_shell": "s", "on_the_replaced_atom_when_undoped_percent": 0.7}, "scattering_potential_for_electrons_eV_ang3": 100.0}, "TASK, a meta-GGA made for band gaps": {"k_mesh": "3×3×3, through Γ", "spin": "It was run without spin.", "outcome": "Each dopant gives 1 free electron to the host's conduction band, or 2.3×10²⁰ cm⁻³.", "gap_change_eV": -0.008, "conduction_edge": {"shift_eV": -0.039, "weight_kept_percent": 99, "on_the_dopant_percent": 0.7}, "valence_edge": {"shift_eV": -0.031, "weight_kept_percent": 99, "on_the_dopant_percent": 0.6}, "free_electrons": {"with_the_dopant": {"fermi_level_above_the_conduction_edge_eV": 0.9, "fermi_level_above_the_valence_edge_eV": 1.296, "absorption_edge's_rise_eV": 0.944, "optical_mass_in_electron_masses": 0.176, "unscreened_plasma_energy_eV": 1.33}, "undoped_in_a_uniform_background": {"gap_change_eV": -0.005, "fermi_level_above_the_conduction_edge_eV": 0.898, "absorption_edge's_rise_eV": 0.944, "optical_mass_in_electron_masses": 0.173, "unscreened_plasma_energy_eV": 1.34}, "undoped_with_rigid_bands": {"fermi_level_above_the_conduction_edge_eV": 0.899, "absorption_edge's_rise_eV": 0.951, "optical_mass_in_electron_masses": 0.174, "unscreened_plasma_energy_eV": 1.34, "states_at_the_fermi_level_per_eV_cm3": 1.9e+21}}, "band_at_the_fermi_surface": {"slope_over_the_undoped_band's": 0.99, "at_each_pair_of_k_points": [0.98, 0.98, 0.99, 0.99], "with_only_the_seven_nearest_put_down_to_the_array": 0.98, "with_the_array's_own_slowing": 0.97, "weight_kept_percent": 98, "on_the_dopant_percent": 1.6, "mostly_in_its_shell": "s", "on_the_replaced_atom_when_undoped_percent": 0.8}, "scattering_potential_for_electrons_eV_ang3": 110.0}, "LAK, a meta-GGA made for gaps and bonding": {"k_mesh": "3×3×3, through Γ", "spin": "It was run without spin.", "outcome": "Each dopant gives 1 free electron to the host's conduction band, or 2.3×10²⁰ cm⁻³.", "gap_change_eV": -0.011, "conduction_edge": {"shift_eV": -0.039, "weight_kept_percent": 99, "on_the_dopant_percent": 0.8}, "valence_edge": {"shift_eV": -0.027, "weight_kept_percent": 99, "on_the_dopant_percent": 0.6}, "free_electrons": {"with_the_dopant": {"fermi_level_above_the_conduction_edge_eV": 0.766, "fermi_level_above_the_valence_edge_eV": 1.102, "absorption_edge's_rise_eV": 0.791, "optical_mass_in_electron_masses": 0.167, "unscreened_plasma_energy_eV": 1.36}, "undoped_in_a_uniform_background": {"gap_change_eV": -0.003, "fermi_level_above_the_conduction_edge_eV": 0.762, "absorption_edge's_rise_eV": 0.795, "optical_mass_in_electron_masses": 0.164, "unscreened_plasma_energy_eV": 1.38}, "undoped_with_rigid_bands": {"fermi_level_above_the_conduction_edge_eV": 0.763, "absorption_edge's_rise_eV": 0.798, "optical_mass_in_electron_masses": 0.164, "unscreened_plasma_energy_eV": 1.38, "states_at_the_fermi_level_per_eV_cm3": 1.9e+21}}, "band_at_the_fermi_surface": {"slope_over_the_undoped_band's": 0.98, "at_each_pair_of_k_points": [0.99, 0.99, 0.99, 0.97], "with_only_the_seven_nearest_put_down_to_the_array": 0.98, "with_the_array's_own_slowing": 1.0, "weight_kept_percent": 98, "on_the_dopant_percent": 1.3, "mostly_in_its_shell": "s", "on_the_replaced_atom_when_undoped_percent": 0.8}, "scattering_potential_for_electrons_eV_ang3": 110.0}, "no_result": {"HSE06": "It wasn't run in this cell."}}, "run_times": ["PBEsol relaxation of a doped cell in VASP, 6 runs (64 atoms): 267 to 494 s each on 8 vCPUs (AMD EPYC, Intel Xeon).", "r²SCAN relaxation of a doped cell in VASP, 3 runs (64 to 128 atoms): 687 to 4,106 s each on 32 vCPUs (AMD EPYC, Intel Xeon).", "r²SCAN bands of the doped cell in VASP (128 atoms): 6,984 s on 32 vCPUs (AMD EPYC).", "r²SCAN bands of the undoped cell in VASP (128 atoms): 5,148 s on 32 vCPUs (AMD EPYC).", "r²SCAN bands of the undoped cell with carriers in a uniform background in VASP (128 atoms): 4,744 s on 32 vCPUs (Intel Xeon).", "TASK bands of the doped cell in VASP (128 atoms): 2,785 s on 32 vCPUs (AMD EPYC).", "TASK bands of the undoped cell in VASP (128 atoms): 3,675 s on 32 vCPUs (Intel Xeon).", "TASK bands of the undoped cell with carriers in a uniform background in VASP (128 atoms): 7,038 s on 32 vCPUs (Intel Xeon).", "LAK bands of the doped cell in VASP (128 atoms): 7,195 s on 32 vCPUs (AMD EPYC).", "LAK bands of the undoped cell in VASP (128 atoms): 3,340 s on 32 vCPUs (Intel Xeon).", "LAK bands of the undoped cell with carriers in a uniform background in VASP (128 atoms): 8,158 s on 32 vCPUs (Intel Xeon).", "r²SCAN stress of the doped cell in VASP (128 atoms): 4,742 s on 32 vCPUs (AMD EPYC).", "r²SCAN stress of the undoped cell in VASP (128 atoms): 5,596 s on 32 vCPUs (AMD EPYC)."]}